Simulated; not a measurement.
{"subject": "A step of wet etching: the Si–N bond of Si(OH)₃–N(SiH₃)₂, attacked in water by NH₂OH, by its O, with 3 further water molecules", "context": "The cluster is a free molecule that stands for one site of silicon nitride, with no lattice to hold it. The etchant is met in hydroxylamine strippers. Clusters and etchants are crossed systematically, so this needn't be a workable etch, and one step's rate isn't a film's etch rate.", "cluster_smiles": "O[Si:1](O)(O)[N:2]([SiH3])[SiH3]", "etchant_smiles": "[OH:3]N", "numbered_atoms": "1 is the centre, 2 leaves it, and 3 or an atom like it attacks. Protons on N, O, S and halogens are free to move, so the names are of the starting forms.", "total_charge": 0, "method": {"search": "A learned potential (OrbMol-v2), with a correction for the solvent that we fitted to DFT, searched at random for the complexes, intermediates and saddles, with protons passing directly or by way of the other molecules. It kept only paths on which the named etchant breaks the named bond, though a water may bind the centre too, and which leave the cluster's other bonds whole. So an attack by another of the molecules, on another bond or on a capping group may be faster. Most of that search ran on a quicker network that we taught to copy the potential, which then refined the lowest. All structures are closed shells, so no path by way of radicals, or of the solid's own electrons and holes, was searched.", "structures_and_vibrations": "B3LYP-D4 in PySCF, in a C-PCM continuum of water with SMD's radii (but at least 2 Å for metals), then converged the lowest candidates, followed each saddle downhill to both its ends by relaxations in short steps, and gave the vibrations, by differences of its forces. Its basis is def2-SVP on H to F, and def2-TZVP on heavier atoms without the main groups' f functions, with diffuse functions on N, chalcogens and halogens. Every structure, vibration and energy here is from DFT or beyond. ", "energies": "Final energies are single points by PySCF, in the def2-TZVPD basis with density fitting, in SMD's continuum of water at 25 °C, with SMD18's radii for Br and I and at least 2 Å for each metal. Elements past Kr have def2's scalar-relativistic core potentials, and there is no other relativity, no spin–orbit coupling and no counterpoise correction. The second continuum is C-PCM, with 1.2 times the van der Waals radii (1.32 Å for H, and at least 2.4 Å for metals) and no surface tensions. The values in a vacuum are on the same structures. There most ions with two or more negative charges don't bind their last electrons, which only the basis holds in. CCSD(T) is a composite estimate of its basis limit in a vacuum, with ωB97M-V's solvation energy added: Hartree–Fock in quadruple zeta, MP2's correlation extrapolated from triple and quadruple zeta (both by PySCF), and Psi4's DLPNO-CCSD(T) less its local MP2 in triple zeta, with its normal cut-offs, but for a tight one on pairs and looser ones on triples. The bases are jun-cc-pV(n+d)Z for H, B to F and Al to Cl, cc-pwCVnZ for the d block, and aug-cc-pwCVnZ less its highest diffuse shell for the heavier p block, with core potentials from Cu on. The d block's outer cores and the heavier p block's d shells are correlated, and other cores are frozen. On 14 small reactions of ours, the local approximation was 0.014 eV (0.6% of their mean size) from canonical CCSD(T) on average, and at most 0.04 eV (3%), and bound every complex a little too weakly.", "charges_and_bond_orders": "Charges, Wiberg's bond orders (both in intrinsic atomic orbitals) and frontier levels are ωB97M-V's in SMD. Atoms are numbered by their lines in that point's own structure, and angles are in degrees.", "free_energies": "A free energy adds to each method's energy the zero-point and thermal terms of a rigid rotor and harmonic oscillator, with Grimme's free-rotor entropy for soft modes, at 1 mol/L. Each state is the lowest arrangement that was found for it, with no symmetry number or entropy of conformers, so values are for one bond. Changes of conformer and of hydrogen bonds, the moves of protons away from an intermediate's centre or within the reactants' and products' complexes, and a metal's uptake of water are all taken to be fast.", "barriers_and_rates": "The barrier is the largest rise in free energy along the path, from the separate reactants, their complex, or any intermediate that is reached before that rise's top. B3LYP-D4, with estimated thermal terms, judges which minima off the path are so reached. But where such a minimum seemed deep enough to raise the barrier, and its way in lay within about 30 kJ/mol of that top, ωB97M-V at 25 °C settles it for all methods. Every method's barrier is along the path that is lowest by ωB97M-V, which needn't be its own lowest. Rates are Eyring's, with no tunnelling or recrossing. The continuum is that of pure water at 25 °C at every temperature, which is a rough stand-in for a hot or concentrated bath, and its own entropy is counted in the energy. Bringing molecules together costs a gas's entropy here, so a barrier from the separate reactants probably grows too fast with temperature, by roughly 15 kJ/mol in 100 K, and these rates give no reliable activation energy."}, "known_errors": "These calculations missed their check against measurements, in every method. On 31 measured rates of molecules in water, ωB97M-V's barriers are 13 kJ/mol (17%) off on average, which is over a hundredfold in rate. It orders 49 of 53 clearly different pairs of molecules' rates rightly, but its differences are about as far off as the measured ones are large. Against 19 etch rates of Si, Ge and their compounds, each taken as one site's barrier, it's 27 kJ/mol (30%) off, and orders only 16 of 21 clear pairs rightly, so it doesn't predict selectivities. Its 22 activation energies are 30 kJ/mol (51%) too low on average. No molecule tested an oxidation, fluoride's attack on Si, or any bond of Si or Ge but Si–O, and nothing tested HfO₂, ZrO₂, a low-k film or any III–V compound but AlN. For Si–N bonds, ωB97M-V's barriers are 38 kJ/mol (40%) too low on average against six etch rates of silicon nitride, and they wrongly make it faster than silica in dilute HF. In our own tests, three new searches in place of the one, with an earlier and less thorough way of following them up, moved 102 barriers by 4 kJ/mol (6%) on average, 13 of them by over 10, and by at most 26. Converging and vibrating the structures again in a triple-zeta basis on every atom moved 21 smaller cases' barriers by 1.2 kJ/mol (1.4%) on average, and by at most 4. The forces leave out the grid's response. Adding it, on a finer grid, moved 34 structures' free energies by 0.3 kJ/mol on average (0.4% of a typical barrier), and by at most 3.", "separate_reactants": {"about": "The zero of every level is the cluster alone at 1 mol/L, and the etchant together with its waters at 1 mol/L, each in the continuum.", "cluster": {"centre": "Si2", "centre's_charge": 1.9, "centre's_neighbours": [{"atoms": "Si2–N5", "group": "N(Si)(Si), which leaves", "length_ang": 1.715, "bond_order": 0.74, "charge": -1.35, "hydrogen_bonds_accepted": 0}, {"atoms": "Si2–O1", "group": "OH", "length_ang": 1.641, "bond_order": 0.75, "charge": -0.9, "hydrogen_bonds_accepted": 0, "angle_from_the_leaving_atom": 103}, {"atoms": "Si2–O3", "group": "OH", "length_ang": 1.64, "bond_order": 0.75, "charge": -0.91, "hydrogen_bonds_accepted": 0, "angle_from_the_leaving_atom": 114}, {"atoms": "Si2–O4", "group": "OH", "length_ang": 1.64, "bond_order": 0.75, "charge": -0.91, "hydrogen_bonds_accepted": 0, "angle_from_the_leaving_atom": 114}], "highest_filled_eV": -9.952, "lowest_empty_eV": 0.668}, "etchant_with_its_waters": {"molecules": "H₃NO + 3 H₂O", "highest_filled_eV": -10.059}}, "mechanism": "associative: the centre takes a new group, and the bond breaks afterwards", "lowest_path_found": [{"point": "the reactants' complex", "molecules": "Si₃H₉NO₃ + H₃NO + 3 H₂O", "free_energy_at_25_C_kJ_per_mol": {"ωB97M-V": 13.4, "PBE0-D3(BJ)": 8.9, "r²SCAN-D4": 6.7, "LC-ωPBE-D3(BJ)": 16.1, "ωB97M-V in C-PCM": 12.9}, "energy_without_thermal_terms_by_ωB97M-V_kJ_per_mol": -53.3, "centre": "Si2", "centre's_charge": 1.87, "centre's_neighbours": [{"atoms": "Si2–N5", "group": "N(Si)(Si), which leaves", "length_ang": 1.721, "bond_order": 0.73, "charge": -1.35, "hydrogen_bonds_accepted": 0}, {"atoms": "Si2–O1", "group": "OH", "length_ang": 1.636, "bond_order": 0.76, "charge": -0.93, "hydrogen_bonds_accepted": 0, "angle_from_the_leaving_atom": 105}, {"atoms": "Si2–O3", "group": "OH", "length_ang": 1.631, "bond_order": 0.78, "charge": -0.94, "hydrogen_bonds_accepted": 0, "angle_from_the_leaving_atom": 109}, {"atoms": "Si2–O4", "group": "OH", "length_ang": 1.653, "bond_order": 0.72, "charge": -0.9, "hydrogen_bonds_accepted": 1, "angle_from_the_leaving_atom": 114}]}, {"point": "saddle 1", "what": "Between the two ends of its descents, Si2–O8 forms.", "unstable_mode_per_cm": "87i", "that_mode_mostly_changes": ["Si2–O8"], "free_energy_at_25_C_kJ_per_mol": {"ωB97M-V": 46.8, "PBE0-D3(BJ)": 49.7, "r²SCAN-D4": 45.5, "LC-ωPBE-D3(BJ)": 49.4, "ωB97M-V in C-PCM": 51.0}, "energy_without_thermal_terms_by_ωB97M-V_kJ_per_mol": -20.1, "centre": "Si2", "centre's_charge": 1.84, "centre's_neighbours": [{"atoms": "Si2–N5", "group": "N(Si)(Si), which leaves", "length_ang": 1.732, "bond_order": 0.72, "charge": -1.34, "hydrogen_bonds_accepted": 0}, {"atoms": "Si2–O1", "group": "OH", "length_ang": 1.653, "bond_order": 0.73, "charge": -0.92, "hydrogen_bonds_accepted": 0, "angle_from_the_leaving_atom": 117}, {"atoms": "Si2–O3", "group": "OH", "length_ang": 1.681, "bond_order": 0.66, "charge": -0.89, "hydrogen_bonds_accepted": 1, "angle_from_the_leaving_atom": 99}, {"atoms": "Si2–O4", "group": "OH", "length_ang": 1.661, "bond_order": 0.73, "charge": -0.92, "hydrogen_bonds_accepted": 0, "angle_from_the_leaving_atom": 119}, {"atoms": "Si2–O8", "group": "O(N)", "length_ang": 2.316, "bond_order": 0.2, "charge": -0.66, "hydrogen_bonds_accepted": 0, "angle_from_the_leaving_atom": 79}], "other_imaginary_modes_counted_as_real_per_cm": ["47i"]}, {"point": "intermediate 1", "what": "an adduct", "molecules": "Si₃H₁₂N₂O₄ + 3 H₂O", "free_energy_at_25_C_kJ_per_mol": {"ωB97M-V": 42.7, "PBE0-D3(BJ)": 45.5, "r²SCAN-D4": 40.1, "LC-ωPBE-D3(BJ)": 43.4, "ωB97M-V in C-PCM": 47.9}, "energy_without_thermal_terms_by_ωB97M-V_kJ_per_mol": -34.9, "centre": "Si2", "centre's_charge": 1.81, "centre's_neighbours": [{"atoms": "Si2–N5", "group": "N(Si)(Si), which leaves", "length_ang": 1.748, "bond_order": 0.7, "charge": -1.33, "hydrogen_bonds_accepted": 0}, {"atoms": "Si2–O1", "group": "OH", "length_ang": 1.678, "bond_order": 0.68, "charge": -0.89, "hydrogen_bonds_accepted": 1, "angle_from_the_leaving_atom": 117}, {"atoms": "Si2–O3", "group": "OH", "length_ang": 1.734, "bond_order": 0.58, "charge": -0.89, "hydrogen_bonds_accepted": 1, "angle_from_the_leaving_atom": 94}, {"atoms": "Si2–O4", "group": "OH", "length_ang": 1.675, "bond_order": 0.72, "charge": -0.91, "hydrogen_bonds_accepted": 0, "angle_from_the_leaving_atom": 122}, {"atoms": "Si2–O8", "group": "O(N)", "length_ang": 1.968, "bond_order": 0.38, "charge": -0.61, "hydrogen_bonds_accepted": 0, "angle_from_the_leaving_atom": 84}]}, {"point": "saddle 2", "what": "Between the two ends of its descents, H23 moves from N9 to N5.", "unstable_mode_per_cm": "1050i", "that_mode_mostly_changes": ["N5–H23", "N9–H23"], "free_energy_at_25_C_kJ_per_mol": {"ωB97M-V": 83.1, "PBE0-D3(BJ)": 76.4, "r²SCAN-D4": 69.1, "LC-ωPBE-D3(BJ)": 79.5, "ωB97M-V in C-PCM": 85.3}, "energy_without_thermal_terms_by_ωB97M-V_kJ_per_mol": 19.2, "centre": "Si2", "centre's_charge": 1.82, "centre's_neighbours": [{"atoms": "Si2–N5", "group": "NH(Si)(Si), which leaves", "length_ang": 1.967, "bond_order": 0.46, "charge": -1.22, "hydrogen_bonds_accepted": 0}, {"atoms": "Si2–O1", "group": "OH", "length_ang": 1.671, "bond_order": 0.7, "charge": -0.89, "hydrogen_bonds_accepted": 0, "angle_from_the_leaving_atom": 88}, {"atoms": "Si2–O3", "group": "OH", "length_ang": 1.674, "bond_order": 0.68, "charge": -0.88, "hydrogen_bonds_accepted": 1, "angle_from_the_leaving_atom": 88}, {"atoms": "Si2–O4", "group": "OH", "length_ang": 1.744, "bond_order": 0.59, "charge": -0.89, "hydrogen_bonds_accepted": 1, "angle_from_the_leaving_atom": 176}, {"atoms": "Si2–O8", "group": "O(N)", "length_ang": 1.731, "bond_order": 0.63, "charge": -0.64, "hydrogen_bonds_accepted": 0, "angle_from_the_leaving_atom": 89}], "other_changing_bonds": [{"atoms": "N5–H23", "length_ang": 1.26, "bond_order": 0.45}, {"atoms": "N9–H23", "length_ang": 1.318, "bond_order": 0.4}]}, {"point": "intermediate 2", "what": "an adduct", "molecules": "Si₃H₁₂N₂O₄ + 3 H₂O", "free_energy_at_25_C_kJ_per_mol": {"ωB97M-V": 55.2, "PBE0-D3(BJ)": 62.2, "r²SCAN-D4": 53.7, "LC-ωPBE-D3(BJ)": 60.9, "ωB97M-V in C-PCM": 58.0}, "energy_without_thermal_terms_by_ωB97M-V_kJ_per_mol": -16.9, "centre": "Si2", "centre's_charge": 1.84, "centre's_neighbours": [{"atoms": "Si2–N5", "group": "NH(Si)(Si), which leaves", "length_ang": 2.104, "bond_order": 0.33, "charge": -1.11, "hydrogen_bonds_accepted": 0}, {"atoms": "Si2–O1", "group": "OH", "length_ang": 1.652, "bond_order": 0.72, "charge": -0.92, "hydrogen_bonds_accepted": 0, "angle_from_the_leaving_atom": 84}, {"atoms": "Si2–O3", "group": "OH", "length_ang": 1.657, "bond_order": 0.71, "charge": -0.92, "hydrogen_bonds_accepted": 0, "angle_from_the_leaving_atom": 85}, {"atoms": "Si2–O4", "group": "OH", "length_ang": 1.664, "bond_order": 0.72, "charge": -0.93, "hydrogen_bonds_accepted": 0, "angle_from_the_leaving_atom": 84}, {"atoms": "Si2–O8", "group": "O(N)", "length_ang": 1.77, "bond_order": 0.55, "charge": -0.63, "hydrogen_bonds_accepted": 1, "angle_from_the_leaving_atom": 176}]}, {"point": "saddle 3", "what": "Between the two ends of its descents, Si2–N5 breaks.", "unstable_mode_per_cm": "134i", "that_mode_mostly_changes": ["Si2–N5"], "free_energy_at_25_C_kJ_per_mol": {"ωB97M-V": 54.7, "PBE0-D3(BJ)": 62.7, "r²SCAN-D4": 53.7, "LC-ωPBE-D3(BJ)": 63.0, "ωB97M-V in C-PCM": 56.7}, "energy_without_thermal_terms_by_ωB97M-V_kJ_per_mol": -14.1, "note": "By ωB97M-V, with the thermal terms, it lies under a neighbouring minimum, and so is no barrier from that side.", "centre": "Si2", "centre's_charge": 1.87, "centre's_neighbours": [{"atoms": "Si2–N5", "group": "NH(Si)(Si), which leaves", "length_ang": 2.317, "bond_order": 0.23, "charge": -1.13, "hydrogen_bonds_accepted": 0}, {"atoms": "Si2–O1", "group": "OH", "length_ang": 1.641, "bond_order": 0.75, "charge": -0.92, "hydrogen_bonds_accepted": 0, "angle_from_the_leaving_atom": 82}, {"atoms": "Si2–O3", "group": "OH", "length_ang": 1.646, "bond_order": 0.73, "charge": -0.92, "hydrogen_bonds_accepted": 0, "angle_from_the_leaving_atom": 83}, {"atoms": "Si2–O4", "group": "OH", "length_ang": 1.654, "bond_order": 0.74, "charge": -0.93, "hydrogen_bonds_accepted": 0, "angle_from_the_leaving_atom": 81}, {"atoms": "Si2–O8", "group": "O(N)", "length_ang": 1.743, "bond_order": 0.58, "charge": -0.63, "hydrogen_bonds_accepted": 1, "angle_from_the_leaving_atom": 176}]}, {"point": "the products' complex", "molecules": "SiH₅NO₄ + Si₂H₇N + 3 H₂O", "free_energy_at_25_C_kJ_per_mol": {"ωB97M-V": -0.4, "PBE0-D3(BJ)": -0.1, "r²SCAN-D4": -8.0, "LC-ωPBE-D3(BJ)": 4.9, "ωB97M-V in C-PCM": 2.1}, "energy_without_thermal_terms_by_ωB97M-V_kJ_per_mol": -55.2, "centre": "Si2", "centre's_charge": 1.94, "centre's_neighbours": [{"atoms": "Si2–N5", "group": "NH(Si)(Si), which leaves", "length_ang": 3.804, "bond_order": 0, "charge": -1.2, "hydrogen_bonds_accepted": 0}, {"atoms": "Si2–O1", "group": "OH", "length_ang": 1.626, "bond_order": 0.77, "charge": -0.92, "hydrogen_bonds_accepted": 1}, {"atoms": "Si2–O3", "group": "OH", "length_ang": 1.622, "bond_order": 0.79, "charge": -0.93, "hydrogen_bonds_accepted": 0}, {"atoms": "Si2–O4", "group": "OH", "length_ang": 1.634, "bond_order": 0.75, "charge": -0.91, "hydrogen_bonds_accepted": 0}, {"atoms": "Si2–O8", "group": "O(N)", "length_ang": 1.664, "bond_order": 0.66, "charge": -0.66, "hydrogen_bonds_accepted": 0}]}], "barrier": {"at_25_C_kJ_per_mol": {"ωB97M-V": 83.1, "PBE0-D3(BJ)": 76.4, "r²SCAN-D4": 69.1, "LC-ωPBE-D3(BJ)": 79.5, "ωB97M-V in C-PCM": 85.3}, "range_over_the_methods_kJ_per_mol": 16.2, "that_range_as_percent_of_ωB97M-V's_barrier": 20, "by_ωB97M-V_it_runs": "from the separate reactants to saddle 2", "its_parts_by_ωB97M-V_kJ_per_mol": {"energy_in_a_vacuum": 1.0, "the_continuum": 18.2, "zero_point_energy": 4.3, "thermal_enthalpy": -3.9, "minus_T_times_entropy": 63.4}, "the_same_rise_by_the_structures'_B3LYP-D4_kJ_per_mol": 92.0}, "rates": [{"celsius": 25, "barrier_by_ωB97M-V_kJ_per_mol": 83.1, "log10_of_the_rate_per_second_with_1_mol_per_L_of_etchant": {"ωB97M-V": -1.8, "PBE0-D3(BJ)": -0.6, "r²SCAN-D4": 0.7, "LC-ωPBE-D3(BJ)": -1.1, "ωB97M-V in C-PCM": -2.2}, "log10_of_the_dilute_rate_constant_from_the_separate_reactants_by_ωB97M-V_L_per_mol_s": -1.8}, {"celsius": 80, "barrier_by_ωB97M-V_kJ_per_mol": 94.9, "log10_of_the_rate_per_second_with_1_mol_per_L_of_etchant": {"ωB97M-V": -1.2, "PBE0-D3(BJ)": -0.2, "r²SCAN-D4": 0.9, "LC-ωPBE-D3(BJ)": -0.6, "ωB97M-V in C-PCM": -1.5}}], "net_reaction": {"about": "That bond's reaction with the neutral reagent, between separate molecules in the continuum with no explicit water, each at 1 mol/L but for water, which is pure. Against eight measured equilibria, ωB97M-V's net reactions are 28 kJ/mol (109%) too favourable for the four in which HF replaces a borate's OH, and 6 (47%) off on average for the rest.", "smiles": "NO + O[Si](O)(O)N([SiH3])[SiH3] >> NO[Si](O)(O)O + [SiH3]N[SiH3]", "free_energy_at_25_C_kJ_per_mol": {"ωB97M-V": -25.7, "PBE0-D3(BJ)": -21.7, "r²SCAN-D4": -29.2, "LC-ωPBE-D3(BJ)": -18.5, "CCSD(T)": -26.5, "ωB97M-V in C-PCM": -25.2}, "energy_without_thermal_terms_by_ωB97M-V_kJ_per_mol": -16.6}, "other_saddles_or_held_points": {"about": "These are the structures' own B3LYP-D4 energies, with no thermal terms, above the reactants' complex. None is on the paths above.", "list": [{"between": ["the products' complex", "an adduct"], "is_a_saddle": true, "energy_kJ_per_mol": 76.5, "changing_bonds_ang": ["Si–N 2.32"]}, {"between": ["the reactants' complex", "an adduct"], "is_a_saddle": true, "energy_kJ_per_mol": 94.1, "changing_bonds_ang": ["Si–O 2.42"]}, {"between": ["the reactants' complex", "intermediate 2"], "is_a_saddle": true, "energy_kJ_per_mol": 108.3, "changing_bonds_ang": ["Si–O 2.33", "N–H 1.08"]}]}, "starts_in_the_search": 9883, "series": ["Si–N(SiH₃)₂, with NH₂ or OH on the centre, in which what changes is the number of OH groups on the centre", "Si(OH)₃ bound to N, in which what changes is the group that leaves", "Si(OH)₃ bound to SiH₃ through a bridge, in which what changes is the bridge", "Si(OH)₃–N(SiH₃)₂ with each etchant"], "structures_ang": {"the separate cluster": ["O 1.370 1.654 0.759", "Si 0.498 1.068 -0.501", "O 1.405 0.837 -1.848", "O -0.605 2.141 -1.068", "N -0.192 -0.372 0.126", "Si 0.093 -0.876 1.779", "Si -1.209 -1.384 -0.876", "H 1.863 2.482 0.658", "H 2.133 0.199 -1.802", "H -1.312 2.427 -0.471", "H 1.529 -1.132 2.041", "H -0.408 0.120 2.756", "H -0.659 -2.144 1.958", "H -0.630 -2.744 -1.007", "H -2.565 -1.513 -0.288", "H -1.310 -0.761 -2.216"], "the reactants' complex": ["O 0.348 0.405 1.595", "Si 0.781 0.542 0.023", "O 2.075 -0.355 -0.403", "O -0.449 0.004 -0.941", "N 1.163 2.206 -0.192", "Si 1.911 2.763 -1.667", "Si 0.783 3.355 1.068", "O -0.189 -2.636 -1.515", "N 1.230 -2.757 -1.386", "O -2.908 0.343 0.072", "O -1.797 -1.169 2.083", "O -1.361 -3.528 0.833", "H -0.405 -0.194 1.836", "H 1.870 -1.271 -0.770", "H -1.381 0.200 -0.647", "H 3.340 3.113 -1.461", "H 1.822 1.691 -2.685", "H 1.215 3.973 -2.172", "H 1.173 4.693 0.555", "H -0.665 3.370 1.386", "H 1.543 3.097 2.315", "H -0.367 -1.669 -1.378", "H 1.574 -3.058 -2.304", "H 1.384 -3.545 -0.749", "H -3.084 1.252 0.360", "H -2.677 -0.150 0.894", "H -1.673 -2.069 1.677", "H -2.102 -1.318 2.991", "H -2.171 -4.019 0.624", "H -0.983 -3.270 -0.041"], "saddle 1": ["O 0.215 -0.925 -1.198", "Si -0.330 -0.527 0.311", "O -1.462 0.684 0.029", "O -1.338 -1.659 0.991", "N 0.753 0.361 1.329", "Si 0.158 1.754 2.186", "Si 2.423 -0.116 1.508", "O 1.205 -2.172 0.857", "N 1.769 -2.814 -0.230", "O -1.005 2.792 -1.591", "O -0.178 0.793 -3.262", "O -4.037 -0.001 -0.602", "H -4.080 -0.437 -1.467", "H -2.383 0.405 -0.189", "H -0.843 -2.460 1.225", "H 0.048 2.971 1.340", "H -1.162 1.493 2.809", "H 1.111 2.063 3.284", "H 3.107 -0.544 0.263", "H 2.744 -1.005 2.651", "H 3.121 1.166 1.853", "H 1.404 -2.361 -1.094", "H 2.799 -2.732 -0.229", "H 1.532 -3.817 -0.244", "H -0.318 3.355 -1.204", "H -0.408 1.618 -2.765", "H 0.656 0.991 -3.715", "H -1.162 2.079 -0.918", "H 0.051 -0.295 -1.946", "H -4.390 -0.659 0.018"], "intermediate 1": ["O 0.029 -0.690 -1.216", "Si -0.714 -0.762 0.287", "O -1.892 0.471 -0.027", "O -1.891 -1.917 0.583", "N 0.055 0.115 1.589", "Si -0.821 1.424 2.330", "Si 1.663 -0.306 2.107", "O 0.608 -2.159 0.707", "N 1.363 -2.694 -0.321", "O -1.171 2.558 -1.638", "O -1.336 0.380 -3.329", "O 1.540 1.713 -1.436", "H 2.009 1.933 -0.617", "H -2.817 0.196 0.018", "H -1.530 -2.784 0.814", "H -0.856 2.671 1.526", "H -2.207 1.049 2.702", "H -0.122 1.758 3.601", "H 2.624 -0.517 0.994", "H 1.753 -1.432 3.070", "H 2.184 0.884 2.841", "H 1.154 -2.150 -1.186", "H 2.369 -2.617 -0.108", "H 1.135 -3.688 -0.469", "H -0.197 2.472 -1.553", "H -1.324 1.275 -2.909", "H -0.766 0.457 -4.109", "H -1.508 1.890 -0.991", "H -0.502 -0.348 -1.977", "H 1.169 0.817 -1.282"], "saddle 2": ["O -0.654 -0.324 -2.667", "Si -0.635 0.069 -1.043", "O -1.514 -0.811 0.077", "O -1.880 1.285 -1.146", "N 0.824 -1.234 -0.831", "Si 0.615 -2.489 0.398", "Si 1.631 -1.740 -2.326", "O 0.439 1.299 -0.468", "N 1.733 0.923 -0.037", "O -1.141 0.530 2.708", "O -2.426 2.482 1.240", "O 1.478 1.334 2.814", "H -1.280 0.172 -3.214", "H -2.418 -0.496 0.225", "H -1.706 2.007 -1.768", "H -0.492 -3.418 0.082", "H 1.868 -3.289 0.421", "H 0.447 -1.879 1.734", "H 2.853 -2.487 -1.926", "H 2.070 -0.554 -3.092", "H 0.807 -2.655 -3.145", "H 1.483 2.261 3.097", "H 1.580 -0.349 -0.348", "H 2.416 1.469 -0.570", "H -1.635 1.265 2.269", "H -1.126 -0.161 2.021", "H -2.274 2.076 0.347", "H -3.388 2.493 1.352", "H 0.522 1.071 2.821", "H 1.801 1.150 0.973"], "intermediate 2": ["O -0.008 -0.003 1.326", "Si 0.272 0.736 -0.125", "O 0.763 -0.213 -1.392", "O 0.538 2.371 -0.291", "N 2.286 0.678 0.480", "Si 2.491 1.171 2.192", "Si 3.043 -0.893 0.049", "O -1.449 0.827 -0.530", "N -1.821 1.873 -1.435", "O -2.492 -0.940 2.087", "O -1.086 -1.849 -2.606", "O -2.972 -1.321 -0.632", "H -0.931 -0.249 1.575", "H 0.077 -0.765 -1.841", "H -0.239 2.746 -0.763", "H 1.496 2.194 2.562", "H 3.854 1.739 2.331", "H 2.381 -0.038 3.032", "H 3.494 -0.867 -1.354", "H 4.239 -1.037 0.922", "H 2.121 -2.001 0.352", "H -3.863 -1.102 -0.945", "H -1.936 1.437 -2.356", "H 2.715 1.399 -0.114", "H -2.801 -1.243 1.203", "H -2.353 -1.752 2.599", "H -0.770 -2.765 -2.609", "H -1.830 -1.834 -1.960", "H -2.464 -0.458 -0.621", "H -2.758 2.159 -1.137"], "saddle 3": ["O -0.045 0.006 1.273", "Si 0.165 0.765 -0.167", "O 0.720 -0.142 -1.424", "O 0.529 2.375 -0.271", "N 2.383 0.680 0.498", "Si 2.541 1.148 2.199", "Si 3.074 -0.880 0.007", "O -1.527 0.894 -0.564", "N -1.875 1.987 -1.424", "O -2.493 -0.965 2.021", "O -0.978 -2.031 -2.427", "O -3.017 -1.302 -0.693", "H -0.959 -0.269 1.537", "H 0.096 -0.812 -1.803", "H -0.220 2.810 -0.736", "H 1.543 2.173 2.563", "H 3.898 1.704 2.430", "H 2.383 -0.072 3.019", "H 3.491 -0.823 -1.407", "H 4.285 -1.133 0.836", "H 2.120 -1.973 0.274", "H -3.904 -1.140 -1.049", "H -2.031 1.583 -2.353", "H 2.758 1.421 -0.106", "H -2.825 -1.244 1.138", "H -2.352 -1.789 2.512", "H -0.643 -2.921 -2.239", "H -1.774 -1.928 -1.855", "H -2.552 -0.421 -0.696", "H -2.792 2.299 -1.092"], "the products' complex": ["O 0.745 0.727 -0.843", "Si 1.876 0.497 0.302", "O 2.901 -0.705 -0.063", "O 2.818 1.802 0.584", "N -1.815 1.401 0.486", "Si -3.290 0.563 0.184", "Si -1.445 2.634 1.636", "O 1.077 0.277 1.745", "N 0.165 -0.832 1.812", "O 1.837 -2.552 -1.705", "O -0.399 -2.651 -0.237", "O 1.082 -0.403 -3.227", "H 0.876 0.371 -1.768", "H 2.594 -1.436 -0.662", "H 2.399 2.620 0.891", "H -4.333 1.147 1.064", "H -3.720 0.690 -1.234", "H -3.180 -0.892 0.477", "H -1.206 2.110 3.009", "H -0.217 3.340 1.194", "H -2.572 3.598 1.732", "H 1.428 -1.256 -2.873", "H -0.742 -0.409 2.034", "H -1.012 1.114 -0.090", "H 0.987 -2.709 -1.208", "H 2.226 -3.421 -1.882", "H -1.155 -2.281 -0.719", "H -0.182 -1.971 0.460", "H 1.809 -0.027 -3.747", "H 0.451 -1.348 2.650"]}, "run_times": ["search by a learned potential (OrbMol-v2) plus a model of solvation (30 atoms): 577 s on 32 vCPUs (Intel Xeon).", "convergence of saddles, with the descents to their ends, by B3LYP-D4 in C-PCM water, in PySCF, 7 runs (30 atoms): 687 to 1,274 s each on 16 vCPUs (AMD EPYC, Intel Xeon).", "relaxation of the lowest candidates by B3LYP-D4 in C-PCM water, in PySCF, 4 runs (30 atoms): 345 to 570 s each on 16 vCPUs (AMD EPYC, Intel Xeon).", "vibrations by B3LYP-D4 in C-PCM water, in PySCF, 7 runs (30 atoms): 664 to 1,454 s each on 32 vCPUs (AMD EPYC, Intel Xeon).", "def2-TZVPD single points in PySCF, in four functionals in SMD water, and in ωB97M-V also in C-PCM and a vacuum, 12 runs (30 atoms): 398 to 871 s each on 8 vCPUs (AMD EPYC, Intel Xeon).", "search by a learned potential (OrbMol-v2) plus a model of solvation, 3 runs (11 to 16 atoms): 87 to 363 s each on 16 vCPUs (AMD EPYC).", "relaxation of the lowest candidates by B3LYP-D4 in C-PCM water, in PySCF, 5 runs (5 to 16 atoms): 22 to 279 s each on 4 vCPUs (AMD EPYC, Intel Xeon).", "vibrations by B3LYP-D4 in C-PCM water, in PySCF (16 atoms): 222 s on 16 vCPUs (Intel Xeon).", "vibrations by B3LYP-D4 in C-PCM water, in PySCF, 4 runs (5 to 14 atoms): 15 to 194 s each on 4 vCPUs (AMD EPYC, Intel Xeon).", "search by a learned potential (OrbMol-v2) plus a model of solvation, 2 runs (5 to 10 atoms): 72 to 133 s each on 4 vCPUs (AMD EPYC).", "def2-TZVPD single points in PySCF, in four functionals in SMD water, and in ωB97M-V also in C-PCM and a vacuum, 5 runs (5 to 16 atoms): 28 to 285 s each on 4 vCPUs (AMD EPYC)."]}